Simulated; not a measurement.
{"formula": "Ta3Se8Br6", "space_group": "P-1", "property": "Bader charges", "method": {"name": "r²SCAN+rVV10, with Bader's analysis of the density", "program": "our DFT code", "known_error": "In our tests on over 100 crystals, our DFT code's and VASP's mean charges of an element differed by 0.01 e in the median, and by about 0.3 e at most, in perchlorates, where our DFT code's match a calculation with all the electrons."}, "notes": ["Sites are numbered by element in the order of the structure's list, and are given only where an element's atoms differ by 0.05 e or more.", "A Bader charge is not an oxidation state: in a salt it's usually smaller, and in an alloy it also counts how the atoms share the space.", "Our own script averages the atoms' charges, and gives any maximum of the density on a bond between two like atoms of a non-metal or metalloid to those atoms.", "Electrons between the atoms, as in an electride, count as an atom's unless the density has a maximum there.", "The values leave out spin–orbit coupling."], "caution": "The crystal's structure or ground state is in some doubt; see the notes after the results.", "values": {"mean_charges_e": {"Ta": 1.92, "Se": -0.35, "Br": -0.5}, "charges_of_unlike_sites_e": {"Ta1": 1.74, "Ta2": 1.72, "Ta3": 2.31, "Se1": -0.3, "Se2": -0.31, "Se3": -0.38, "Se4": -0.36, "Se5": -0.35, "Se6": -0.34, "Se7": -0.38, "Se8": -0.37}, "mean_basin_volumes_Å3": {"Ta": 12.7, "Se": 27.9, "Br": 35.8}}, "structure": {"cell": {"a": 7.203, "b": 11.216, "c": 12.872, "alpha": 70.66, "beta": 77.44, "gamma": 81.66}, "sites": [["Ta", "2i", 0.0015, 0.4987, 0.1258], ["Ta", "2i", 0.0013, 0.4985, 0.377], ["Ta", "2i", 0.4059, 0.0013, 0.7428], ["Se", "2i", 0.0084, 0.7011, 0.4395], ["Se", "2i", 0.0731, 0.3012, 0.0474], ["Se", "2i", 0.2251, 0.6179, 0.1824], ["Se", "2i", 0.2279, 0.6193, 0.6962], ["Se", "2i", 0.2608, 0.3941, 0.7419], ["Se", "2i", 0.2708, 0.3935, 0.256], ["Se", "2i", 0.2795, 0.5552, 0.4506], ["Se", "2i", 0.2934, 0.4571, 0.9757], ["Br", "2i", 0.1218, 0.106, 0.8433], ["Br", "2i", 0.181, 0.9261, 0.6563], ["Br", "2i", 0.3063, 0.1007, 0.3543], ["Br", "2i", 0.3689, 0.7976, 0.9037], ["Br", "2i", 0.3844, 0.9219, 0.1668], ["Br", "2i", 0.4373, 0.1952, 0.5717]], "relaxed_in": "r²SCAN+rVV10", "starting_structure": "a calculated one from the Materials Project"}, "ground_state": {"method": "r²SCAN+rVV10", "program": "our DFT code", "energy_above_hull_meV_per_atom": 0, "magnetic_order": "none"}, "notes_on_the_results": {"notes": ["The remaining notes are on the crystal's structure and ground state.", "The ground state's bands, in r²SCAN+rVV10, touch or overlap only slightly, and that functional can close a real gap."]}, "run_times": {"this_property": ["Our DFT code, r²SCAN+rVV10 single point with Bader charges (34 atoms, 112 k-points): 2.2 min on 16 vCPUs (AMD EPYC)."]}}